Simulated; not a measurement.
{"fragment": "H", "formula": "H", "covered_by": "CO*, 4 in the cell, or 3.6 a nm²", "face": "CoSi₂(111)", "about": "Part of a network of reactions for the thermal atomic layer deposition of CoSi2 on itself. The slab was cut from the crystal at rev-vdW-DF2's lattice (a = 5.349 Å), and is 10.7 Å thick, with its lowest 50% of atoms held and Si outermost. In rev-vdW-DF2 it had the lowest surface energy of 18 endings of 9 low-index faces that aren't polar, each in its smallest cell, at chemical potentials midway between those of the film's equilibria with its two neighbouring solids. In rev-vdW-DF2's tests of this slab with Cl, CO and an adatom, a finer k-mesh than the energies' moved an energy of adsorption by up to 0.02 eV (1.6%), a wider cell (where the site was the same) by 0.01 eV (1.2%), and more held layers by 0.09 eV (7.5%), where the percentages are of those energies' mean size.", "method": "Plane-wave PAW DFT in our DFT code. rev-vdW-DF2 made the structures and vibrations, from starts that learned potentials proposed, and r²SCAN+rVV10, optB88-vdW and RPBE are single points on those structures. optB88-vdW is close kin to rev-vdW-DF2, so their agreement shows little. RPBE has no dispersion, so it binds large fragments too weakly, to the slab and to each other. A star marks what is adsorbed. Energies are electronic, with no zero-point energy unless they say so. PET-MAD ran with D3 dispersion. The slab is Co36Si72, with its lowest 54 atoms held, in a cell of 1.12 nm² by 27.5 Å, with a dipole correction. Its k-mesh is 2×2 shifted for structures and 3×3 shifted for energies, which are extrapolated from a Gaussian smearing of 0.2 eV. Each energy had a search for lower electronic states. rev-vdW-DF2's also tested for a magnet, and the other methods have spin only where it found one. In a bond or a structure the slab's atoms are marked (s) and the layer's (l), and z is from the slab's highest atom under the layer alone. Atoms count as bonded within 1.22 times the sum of their covalent radii plus 0.1 Å, and hollows of different stacking aren't told apart. Wavenumbers are with the slab held still, so by the reduced mass the stretch of a bond to one of its atoms is too low, by up to about half where that atom is much the lighter. The layer is held still too, so the stretch of a heavy atom's bond to one of its light atoms can be several times too low. The layer's copies are spectators, and whatever the equation names is added to them. Every structure has that same count, which stay whole on the slab but are arranged anew, and its energy is taken against the layer alone, as its own search arranged it, which needn't be the lowest way. What is added can squeeze the spectators into the rest of a small cell, which can cost more than on a wide face at this coverage. Only a metal atom that is added, bare or in a complex, may bond to spectators, and not if one of its ligands is their like. Any other bond to one counts as another species, and so as another step. Whether such a layer would form, or last at a process's temperature, isn't tested here.", "the_layer_alone_in_rev-vdW-DF2": {"copies_by_their_bonds": {"C to 1 Co": 4}}, "known_errors": ["Against 9 binding energies of H, O and small molecules on Ru, Rh and Ir, derived from measurements, the mean absolute error was 0.33 eV (29% of the mean size) in rev-vdW-DF2, 0.49 (43%) in r²SCAN+rVV10, 0.33 (29%) in optB88-vdW and 0.29 (25%) in RPBE. In rev-vdW-DF2, all of them were too strong. RPBE's error is mostly that of NH₃ and two alkanes, which it binds too weakly or not at all. In rev-vdW-DF2, 7 differences between them of over 0.2 eV (0.61 on average) were 25% off, and 100% had the right sign. So rev-vdW-DF2 missed our pass mark (0.2 eV and 25%, with differences under 50% off and 85% right in sign). Trends between faces are barely tested. No measured case had a halogen, a precursor or a large ligand, or was on Mo or a compound.", "That check is of clean faces. Among spectators only two values were checked, water's binding among O on Ru and CO's barrier to burning among O on Rh (with 0.44 of a layer, against the measured 0.5), and the mean absolute error was 0.18 eV (20% of the mean size) in rev-vdW-DF2, 0.33 (37%) in r²SCAN+rVV10, 0.18 (21%) in optB88-vdW and 0.27 (30%) in RPBE. These are too few for a pass.", "A lower arrangement may exist. A fragment that is no step's reactant has seldom had such a start.", "Of 161 random states and tops on covered faces, a search twice as long from another seed found one lower by over 0.1 eV for 29 (18%), by 1.12 eV at most, and only a higher one for 25. It found one for 1 of the 2 that had none.", "In 14 random cases with no spin in the narrower cells, VASP's r²SCAN+rVV10 gave the saddles' heights over their two ends within 0.008 eV of this program's on average (1.0% of their mean size), and 0.04 eV at worst."], "search": "The learned potential PET-MAD relaxed 65 starts, and then 32 changes to the lowest. Some were set aside, as it bonded to a spectator (4 starts). Another learned potential relaxed the lowest again. DFT relaxed 5 of the proposed structures.", "reaction": "0.5 H2(g) → H*", "its_energy_eV": {"covered": {"rev-vdW-DF2": -0.17, "r²SCAN+rVV10": -0.23, "optB88-vdW": -0.19, "RPBE": -0.04, "range": "0.19 eV, 121% of their mean size (0.06 eV without RPBE)", "signs": "agree"}, "clean": {"rev-vdW-DF2": -0.35, "r²SCAN+rVV10": -0.5, "optB88-vdW": -0.31, "RPBE": -0.27}}, "rise_from_the_clean_face_eV": {"rev-vdW-DF2": 0.18, "r²SCAN+rVV10": 0.28, "optB88-vdW": 0.12, "RPBE": 0.23, "range": "0.16 eV, 79% of their mean size (0.16 eV without RPBE)", "signs": "agree"}, "in_rev-vdW-DF2": {"bonded": "H to 1 Si", "bonded_on_the_clean_face": "H to 1 Co and 1 Si", "bonds_to_the_slab_Å": {"H1–Si(s)": [1.5]}, "bader_charge_e": -0.6, "work_function_eV": {"the_layer_alone": 5.38, "with_it": 5.43}, "wavenumbers_cm-1": "516 669 2034", "to_the_nearest_spectators_Å": ["H1–C(l) 2.61", "H1–C(l) 3.95", "H1–C(l) 4.53"], "structure_Å": "H1 0.00 0.00 1.64; Si(s) -0.17 0.09 0.15; C(l) -2.26 1.28 1.41; C(l) 3.40 -2.00 1.44; C(l) -0.28 4.51 1.46"}, "run_times": ["a search for a fragment's layers with the learned potential PET-MAD (144 atoms): 5,457 s on 16 vCPUs (AMD EPYC).", "anneals by molecular dynamics, and relaxations with a learned potential, and not DFT (116 atoms): 148 s on one shared H100.", "relaxations with a learned potential, and not DFT, 2 runs (116 to 117 atoms): 1 to 2 s each on one shared H100.", "rev-vdW-DF2 relaxation of a slab in our DFT code, 9 runs (116 to 117 atoms): 82 to 197 s each on 16 vCPUs (AMD EPYC, Intel Xeon).", "rev-vdW-DF2 single point on a slab in our DFT code, with a search for lower electronic states, 4 runs (116 to 117 atoms): 50 to 1,160 s each on 16 vCPUs (AMD EPYC, Intel Xeon).", "a search for a fragment's poses with the learned potential PET-MAD (109 atoms): 80 s on 16 vCPUs (Intel Xeon).", "a search for a fragment's poses among spectators with the learned potential PET-MAD (117 atoms): 223 s on 16 vCPUs (Intel Xeon).", "r²SCAN+rVV10 single point on a slab in our DFT code, with a search for lower electronic states, 2 runs (116 to 117 atoms): 226 to 248 s each on 16 vCPUs (AMD EPYC, Intel Xeon).", "optB88-vdW single point on a slab in our DFT code, with a search for lower electronic states, 2 runs (116 to 117 atoms): 78 to 162 s each on 16 vCPUs (AMD EPYC, Intel Xeon).", "RPBE single point on a slab in our DFT code, with a search for lower electronic states, 2 runs (116 to 117 atoms): 49 to 103 s each on 16 vCPUs (AMD EPYC, Intel Xeon).", "rev-vdW-DF2 force constants of an adsorbate by finite differences in our DFT code (117 atoms): 393 s on 16 vCPUs (Intel Xeon)."]}